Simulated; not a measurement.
{"material": "amorphous Ta₆₁Y₂₁Si₁₈ oxide", "family": "amorphous high-κ oxides", "design": {"base": "Ta", "second": "Si", "second_percent": 18, "third": "Y", "third_percent": 21, "fourth": null, "fourth_percent": 0, "nitrogen": 0}, "nominal_atomic_percent": {"O": 68.75, "Si": 5.62, "Ta": 19.06, "Y": 6.56}, "method": "One cell of this glass, which learned potentials quenched from the melt and DFT then relaxed. One cell's values scatter about the glass's. Springs kept the hot anions from pairing. So fast a quench leaves more disorder than a real glass has, and the composition may really crystallise or unmix. VASP then calculated the cells in r²SCAN+rVV10 at one k-point, without spin. A cell counts as relaxed if no force is over 0.15 eV/Å. A learned potential proposes how the ions follow a strain or a field, and directions in which it slides are pinned. That can leave one cell's modulus a fifth too high. The moduli are Voigt's averages, an upper bound. Neighbours are counted within 1.32 times the cation's usual distance to its three nearest anions, and their means are over the cations. The mean bond length averages each kind of bond's median. The formation energy is from the elements' crystals and molecules, whose runs had their own cutoff and k-meshes, with no correction. The electrons' responses are plain r²SCAN's. The spectrum is of independent electrons on a finer mesh, with the empty bands raised by HSE06's shift. Tauc's line is fitted where α is 30,000 to 200,000 per cm, and no gap is given where it ends well below the cells' lowest transitions. The index is at 633 nm, from ε∞ in a finite field, with that spectrum's dispersion.", "check_against_measurements": {"summary": "Against measurements on dense films and bulk glasses of oxides and oxynitrides, this method's mean error, and its root-mean-square error in a change, were: density 1% low and 5% (45 cases); Young's modulus 18% low and 21% (29 cases); index 1% high and 3% (34 cases); dielectric constant κ 3% low and 37% (76 cases); Tauc gap 13% low and 23% (31 cases, and 1 with no value). Over amorphous materials of all sorts, they were 1% high and 2% for 50 bond lengths, and 1% high and 13% for 53 coordination numbers. No formation energy or thermal conductivity was compared.", "properties": {"density": {"bar": "met", "least_change_taken_as_resolved": "12%"}, "Young's modulus": {"bar": "missed, with an error in a change of 21% (23% among films), against a bar of 11% and 64% for predicting no change", "least_change_taken_as_resolved": "26%"}, "refractive index": {"bar": "missed, with an error in a change of 4.1% among films, against a bar of 3.5% and 19% for predicting no change", "least_change_taken_as_resolved": "7%"}, "dielectric constant κ": {"bar": "missed, with an error in a change of 37% (45% among films), against a bar of 15% and 90% for predicting no change", "least_change_taken_as_resolved": "57%"}, "Tauc gap": {"bar": "missed, with an error in a change of 23%, against a bar of 9% and 39% for predicting no change", "least_change_taken_as_resolved": "26%"}, "mean bond length": {"bar": "missed, with an error in a change of 2.7% among films, against a bar of 2% and 22% for predicting no change", "least_change_taken_as_resolved": "4%"}, "mean coordination number": {"bar": "missed, with an error in a change of 13% (15% among films), against a bar of 10% and 69% for predicting no change", "least_change_taken_as_resolved": "17%"}}}, "atoms_in_the_cell": {"O": 68, "Si": 5, "Ta": 19, "Y": 7}, "density_g_per_cm3": 6.165, "mean_coordination": 5.387, "mean_bond_length_angstrom": 2.001, "formation_energy_ev_per_atom": -3.162, "static_dielectric_constant": 13.811, "refractive_index": 1.931, "tauc_gap_ev": 4.864, "electronic_dielectric_constant": 3.604, "hse06_gap_between_levels_at_gamma_ev": 4.614, "failures": ["It gave no elastic constants. They came out unstable, which this method's noise can cause."], "structure_from_the_learned_potential": {"cubic_cell_side_angstrom": 11.348, "positions_angstrom": {"O": [[10.938, 4.426, 1.119], [7.941, 11.123, 7.82], [4.259, 2.277, 3.581], [7.909, 0.036, 11.325], [1.407, 9.135, 4.167], [4.075, 3.468, 1.421], [8.621, 2.78, 0.455], [10.748, 3.732, 8.324], [0.789, 2.755, 5.964], [9.562, 10.573, 5.925], [6.87, 8.478, 8.06], [10.4, 1.006, 1.548], [8.949, 1.639, 9.217], [2.027, 4.958, 7.482], [11.11, 11.247, 3.676], [10.167, 8.781, 3.994], [8.613, 3.006, 3.45], [2.705, 8.683, 0.418], [6.659, 10.202, 5.852], [6.801, 4.998, 1.032], [4.154, 6.236, 0.454], [1.431, 4.306, 10.645], [1.939, 2.219, 8.619], [1.682, 1.564, 3.745], [9.869, 1.974, 5.36], [1.532, 9.559, 8.77], [7.406, 5.038, 6.289], [9.536, 8.968, 8.266], [5.384, 10.252, 1.032], [10.626, 6.465, 8.354], [3.169, 7.962, 6.945], [1.389, 2.364, 1.424], [2.528, 10.786, 2.122], [2.025, 4.89, 2.096], [11.092, 8.368, 10.584], [5.136, 11.27, 4.294], [2.796, 4.032, 4.491], [6.873, 8.41, 11.075], [8.307, 7.971, 5.594], [7.403, 8.338, 2.743], [10.604, 10.958, 10.607], [7.577, 1.193, 5.133], [1.012, 6.268, 4.554], [6.262, 3.534, 4.607], [1.082, 7.253, 1.944], [4.159, 9.725, 9.672], [8.269, 2.813, 7.163], [5.529, 7.398, 5.256], [7.704, 5.819, 3.834], [4.623, 7.146, 9.249], [3.059, 1.763, 6.035], [4.989, 5.585, 3.325], [0.221, 8.618, 6.68], [5.5, 1.596, 6.332], [0.379, 9.957, 1.368], [9.226, 9.273, 0.891], [11.223, 2.244, 10.692], [1.793, 7.09, 9.35], [11.332, 3.823, 3.709], [2.634, 0.295, 10.97], [7.527, 5.973, 9.31], [9.785, 4.439, 5.689], [10.886, 0.682, 7.855], [4.635, 4.759, 6.04], [7.528, 10.825, 2.661], [9.94, 6.291, 2.778], [3.755, 8.367, 3.016], [1.093, 11.326, 5.841]], "Si": [[10.626, 9.606, 0.179], [6.152, 0.389, 5.432], [0.522, 3.345, 0.346], [1.623, 1.44, 5.439], [10.847, 3.319, 5.18]], "Ta": [[2.105, 8.881, 2.462], [5.057, 5.074, 1.534], [7.392, 9.94, 1.01], [4.44, 2.894, 5.346], [8.743, 7.564, 3.769], [0.746, 0.435, 2.205], [8.028, 3.289, 5.299], [9.215, 1.069, 7.322], [3.083, 8.322, 8.711], [3.72, 10.241, 0.07], [9.36, 1.346, 10.97], [2.726, 3.149, 2.822], [6.116, 5.696, 4.99], [6.457, 7.438, 9.542], [11.201, 8.16, 8.619], [8.131, 9.418, 6.959], [11.324, 9.808, 5.286], [0.419, 5.629, 2.981], [1.178, 3.854, 8.685]], "Y": [[2.79, 6.055, 5.843], [5.58, 9.243, 3.886], [9.006, 4.971, 7.91], [1.073, 0.37, 9.366], [9.047, 0.767, 3.472], [8.729, 4.445, 1.86], [2.061, 6.434, 0.113]]}}, "structure_relaxed_by_dft": {"cubic_cell_side_angstrom": 11.252, "positions_angstrom": {"O": [[10.884, 4.418, 1.077], [7.837, 11.013, 7.795], [4.265, 2.256, 3.579], [7.857, 0.025, 0.08], [1.41, 9.044, 4.119], [4.087, 3.431, 1.386], [8.549, 2.787, 0.437], [10.653, 3.622, 8.19], [0.806, 2.714, 5.929], [9.464, 10.46, 5.905], [6.808, 8.339, 8.049], [10.301, 1.0, 1.532], [8.845, 1.614, 9.136], [2.017, 4.964, 7.333], [11.003, 11.162, 3.665], [10.049, 8.723, 3.938], [8.532, 2.961, 3.389], [2.682, 8.648, 0.362], [6.555, 10.106, 5.86], [6.729, 5.036, 1.005], [4.1, 6.242, 0.415], [1.445, 4.271, 10.494], [1.976, 2.218, 8.497], [1.701, 1.526, 3.719], [9.792, 1.958, 5.294], [1.49, 9.512, 8.701], [7.364, 5.035, 6.269], [9.449, 8.862, 8.234], [5.332, 10.212, 1.031], [10.546, 6.337, 8.35], [3.154, 8.044, 6.808], [1.399, 2.352, 1.403], [2.544, 10.713, 2.077], [2.076, 4.863, 2.068], [11.041, 8.236, 10.538], [5.043, 11.211, 4.326], [2.784, 3.986, 4.483], [6.761, 8.297, 11.039], [8.174, 7.904, 5.523], [7.285, 8.178, 2.646], [10.496, 10.834, 10.512], [7.519, 1.176, 5.123], [0.998, 6.221, 4.512], [6.197, 3.534, 4.59], [1.082, 7.196, 1.892], [4.157, 9.704, 9.559], [8.188, 2.796, 7.091], [5.394, 7.365, 5.235], [7.657, 5.721, 3.812], [4.519, 7.053, 9.124], [3.073, 1.687, 6.013], [4.922, 5.552, 3.328], [0.203, 8.475, 6.613], [5.48, 1.621, 6.373], [0.391, 9.869, 1.376], [9.156, 9.137, 0.925], [11.136, 2.206, 10.584], [1.778, 7.054, 9.172], [0.024, 3.761, 3.644], [2.598, 0.384, 10.876], [7.423, 5.84, 9.293], [9.731, 4.424, 5.616], [10.793, 0.679, 7.755], [4.602, 4.763, 6.04], [7.397, 10.629, 2.756], [9.869, 6.241, 2.727], [3.768, 8.265, 2.95], [1.098, 11.187, 5.818]], "Si": [[10.545, 9.49, 0.192], [6.08, 0.401, 5.46], [0.552, 3.321, 0.305], [1.639, 1.393, 5.408], [10.787, 3.286, 5.123]], "Ta": [[2.118, 8.797, 2.41], [4.986, 5.082, 1.519], [7.31, 9.785, 1.055], [4.404, 2.891, 5.349], [8.651, 7.477, 3.705], [0.746, 0.44, 2.191], [7.979, 3.302, 5.237], [9.111, 1.046, 7.238], [3.079, 8.332, 8.588], [3.685, 10.227, 0.063], [9.269, 1.32, 10.886], [2.749, 3.114, 2.795], [6.05, 5.678, 4.99], [6.346, 7.299, 9.517], [11.13, 8.052, 8.552], [8.042, 9.31, 6.941], [11.22, 9.701, 5.232], [0.443, 5.575, 2.923], [1.179, 3.84, 8.527]], "Y": [[2.811, 6.116, 5.742], [5.54, 9.214, 3.88], [8.912, 4.894, 7.891], [1.055, 0.405, 9.268], [8.933, 0.734, 3.43], [8.645, 4.435, 1.819], [2.008, 6.413, 0.022]]}}, "run_times": ["melt and quench on the learned potential PET-MAD-S 1.6 (with VASP's single points, to correct its pressure), 6 runs (99 to 103 atoms): 4,385 to 7,618 s each on 4 vCPUs (AMD EPYC, Intel Xeon).", "r²SCAN+rVV10 relaxation in VASP, 6 runs (99 to 103 atoms): 303 to 666 s each on 16 vCPUs (AMD EPYC, Intel Xeon).", "r²SCAN response to a field in VASP, 4 runs (99 to 103 atoms): 1,424 to 4,825 s each on 16 vCPUs (AMD EPYC, Intel Xeon).", "r²SCAN+rVV10 force constants in VASP, 4 runs (99 to 103 atoms): 772 to 1,101 s each on 16 vCPUs (AMD EPYC).", "r²SCAN+rVV10 elastic constants in VASP, 5 runs (99 to 103 atoms): 817 to 1,251 s each on 16 vCPUs (AMD EPYC).", "HSE06 levels in VASP, 4 runs (99 to 103 atoms): 309 to 2,126 s each on 16 vCPUs (AMD EPYC).", "r²SCAN optical spectrum in VASP, 4 runs (99 to 103 atoms): 732 to 1,178 s each on 16 vCPUs (AMD EPYC, Intel Xeon).", "r²SCAN+rVV10 elastic constants in VASP, with no result: 1,690 s on 16 vCPUs (AMD EPYC)."]}